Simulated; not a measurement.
{"formula": "Ga2Te5", "space_group": "I4/m", "property": "surface energy and band edges", "of": {"face": "(1 0 1)", "termination": "Te, with Ga at 0.42 Å beneath it as cut"}, "method": {"name": "r²SCAN+rVV10 on a slab, with HSE06 for the band edges that are marked so", "program": "dft", "known_error": "In our tests on ten faces, ionisation energies were on average 0.4 eV off in HSE06 and 0.8 in r²SCAN, and up to 1.1 and 1.7 too low (MgO), and seven faces' affinities 0.3 and 0.4 eV off on average, and up to 0.9 and 1.2; the surface energy is untested."}, "notes": ["The cut breaks 4.7 Ga–Te (2.64 Å) bonds per nm², for the two new faces together.", "The slab is bare and stoichiometric. A learned potential (PET-OMat) chose its cut and starting positions, from which r²SCAN+rVV10 relaxed it, with its middle held. A reconstruction may have been missed.", "The values leave out spin–orbit coupling.", "The remaining notes are on the crystal's structure and ground state.", "Without spin–orbit coupling, a narrow gap in r²SCAN+rVV10 of a compound of Sb, Te, Hg or Tl can be too wide as well as too narrow."], "caution": "Some of these results are doubtful; see the notes after them.", "structure": {"cell": {"a": 8.011, "c": 6.86}, "sites": [["Ga", "4d", 0, 0.5, 0.25], ["Te", "2a", 0, 0, 0], ["Te", "8h", 0.1851, 0.33, 0]], "relaxed_in": "r²SCAN+rVV10", "starting_structure": "a calculated one from the Materials Project", "slab": {"atoms": 28, "thickness_A": 20.8, "surface_cell": {"a": 6.62, "b": 6.62, "gamma": 105.6}}}, "values": {"surface_energy_J_per_m2": 0.42, "ionisation_energy_eV": 5.38, "electron_affinity_eV": 4.19, "ionisation_energy_hse06_eV": 5.51, "electron_affinity_hse06_eV": 3.99, "gap_at_face_eV": 1.18, "tensile_surface_stress_averaged_over_directions_N_per_m": -0.1, "outer_atoms_move_out_from_slab_middle_A": {"Te": 0.27}}, "ground_state": {"method": "r²SCAN+rVV10", "program": "dft", "energy_above_hull_meV_per_atom": 0, "magnetic_order": "none"}, "notes_on_the_results": {"notes": ["Relaxing forms new Ga–Te bonds of 2.93 Å in place of severed ones.", "It moves Ga atoms by up to 1.2 Å, so the values are of a face that has rearranged, and may no longer end as it was cut.", "The remaining notes are on the crystal's structure and ground state.", "Only estimates put some other structures of this formula higher, so one may still be lower. They rest on stored DFT results in the DFT code's r²SCAN, shifted by a fit to the scale of the DFT code's r²SCAN+rVV10. Only the shift depends on structures that a learned potential relaxed."]}, "run_times": {"this_property": ["The learned potential PET-OMat, first guess at the structure, which DFT may not use (7 atoms): 14 s on 4 vCPUs (AMD EPYC).", "The learned potential PET-OMat, screening and relaxations of candidate slabs, 3 runs (at most 128 atoms): from 40 s (1 face) to 4.7 min (13 faces) on 16 vCPUs (AMD EPYC), summing to 6.2 min.", "r²SCAN+rVV10 relaxation in a fixed cell, 6 runs (cell with vacuum): from 2.4 min (21 atoms, 9 k-points, 5 steps) to 11 min (42 atoms, 6 k-points, 6 steps) on 16 vCPUs, summing to 35 min.", "r²SCAN+rVV10 single point, 8 runs: from 10 s (14 atoms, 40 k-points) to 4.0 min (56 atoms, 8 k-points, cell with vacuum) on 16 vCPUs, summing to 12 min.", "r²SCAN+rVV10 single point, 4 runs: from 10 s (7 atoms, 54 k-points) to 88 s (28 atoms, 4 k-points, cell with vacuum) on 4 vCPUs (Intel Xeon), summing to 3.2 min.", "r²SCAN+rVV10 single point with band energies, 3 runs (cell with vacuum): from 62 s (28 atoms, 16 k-points, bands at 20 k-points) to 5.7 min (56 atoms, 8 k-points, bands at 17 k-points) on 16 vCPUs, summing to 9.2 min.", "r²SCAN+rVV10 single point with band energies, 2 runs (7 atoms, bands at 1 k-point): 10 s (32 k-points) and 11 s (4×4×4 k-mesh) on 4 vCPUs (Intel Xeon).", "HSE06 single point with band energies (7 atoms, 4×4×4 k-mesh, bands at 4 k-points): 77 s on 16 vCPUs (AMD EPYC).", "HSE06 single point, 3 runs (4 k-points, cell with vacuum): from 5.2 min (21 atoms) to 46 min (42 atoms) on 16 vCPUs, summing to 63 min.", "Together these used 34 vCPU-hours.", "These runs were for 3 cuts of its faces together."]}}